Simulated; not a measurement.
{"formula": "KGaTi2O6", "space_group": "C2/c", "property": "orbital make-up of the electronic states", "method": {"name": "r²SCAN, with Löwdin's projections of the states", "program": "our DFT code", "known_error": "In our tests on 61 crystals, our DFT code and VASP agreed within 0.05 eV on a centre and 1 point on a share nine times in ten, but another choice of orbitals often changes a share by 10 to 60% of itself, and typically moves a centre by 0.1 eV, or by 0.3 for an early metal's d and 0.7 for a metal's p."}, "notes": ["Our DFT code projects the states on free atoms' orbitals, made orthogonal by Löwdin's method, and our own script averages over energy, so counts and shares are approximate.", "A shell's centre is the mean energy of the middle 80% of its filled states, over all its element's atoms, and its marks are the means around their 10% and 90% points. Its count includes its share of the bonds, so a formally empty shell has one too.", "What a shell has below the lowest energy that is counted, as in the 2s bands of N, O and F, is left out, so its count can be short.", "Energies are from the valence-band top, and states are counted down to −12 eV, or −17 for K 3p and Ga 4s. A shell may have gaps between its marks, so its centre is a mean and needn't be a level. Weight in a distant band can pull a mark far out, and the centre too.", "The shares of the highest filled and the lowest empty state are means over any states that are degenerate with them. Those within 0.3 eV can differ, since a flatter band nearby can outweigh that state.", "The rest of the states lies in shells that aren't named, such as most elements' outer s, or in no orbital, as between the atoms. Most metals' empty p shells aren't projected on, so their neighbours' counts and shares take in part of that weight.", "The remaining notes are on the crystal's structure and ground state.", "In a wide-gap oxide of Ti, V, Nb, Ta, Mo or W, the gap in r²SCAN is typically 0 to 15% below the measured edge of absorption, by our tests."], "structure": {"cell": {"a": 9.213, "b": 11.502, "c": 6.181, "beta": 112.55}, "sites": [["K", "4e", 0, 0.1047, 0.25], ["Ga", "4e", 0, 0.7992, 0.25], ["Ti", "8f", 0.1433, 0.421, 0.1577], ["O", "8f", 0.0782, 0.2823, 0.0231], ["O", "8f", 0.1195, 0.4608, 0.4444], ["O", "8f", 0.1461, 0.0987, 0.7217]], "relaxed_in": "r²SCAN", "starting_structure": "a calculated one from the Alexandria database"}, "values": {"filled_shells": {"K 3p": {"electrons_per_atom": 6.0, "centre_eV": -10.78, "lower_mark_eV": -10.9, "upper_mark_eV": -10.7}, "Ga 4s": {"electrons_per_atom": 0.4, "centre_eV": -5.11, "lower_mark_eV": -5.2, "upper_mark_eV": -4.8}, "Ga 4p": {"electrons_per_atom": 0.7, "centre_eV": -2.92, "lower_mark_eV": -3.5, "upper_mark_eV": -1.5}, "Ti 3d": {"electrons_per_atom": 2.0, "centre_eV": -2.56, "lower_mark_eV": -3.7, "upper_mark_eV": -1.1}, "O 2p": {"electrons_per_atom": 4.9, "centre_eV": -1.79, "lower_mark_eV": -3.7, "upper_mark_eV": -0.3}}, "shares_within_0.3_eV_of_the_valence_band_top_percent": {"O 2p": 96, "Ti 3d": 1, "the rest": 2}, "shares_within_0.3_eV_of_the_conduction_band_bottom_percent": {"Ti 3d": 81, "O 2p": 14, "Ga 4p": 1, "the rest": 3}, "shares_of_the_highest_filled_state_percent": {"O 2p": 98, "Ti 3d": 1, "the rest": 1}, "shares_of_the_lowest_empty_state_percent": {"Ti 3d": 82, "O 2p": 14, "Ga 4s": 1, "the rest": 3}}, "ground_state": {"method": "r²SCAN", "program": "our DFT code", "energy_above_hull_meV_per_atom": 56, "magnetic_order": "none"}, "notes_on_the_results": {"notes": ["The highest energy at which K 3p holds most of the states is −10.70 eV, and the next band begins 5.50 eV above that."]}, "run_times": {"this_property": ["Our DFT code, r²SCAN single point with density of states (20 atoms, 80 k-points, 640-point k-mesh for the density of states): 63 s on 16 vCPUs (Intel Xeon)."]}}